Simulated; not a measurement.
{"formula": "C12H10BrNO", "space_group": "P-1", "property": "orbital make-up of the electronic states", "method": {"name": "r²SCAN+rVV10, with Löwdin's projections of the states", "program": "our DFT code", "known_error": "In our tests on 61 crystals, our DFT code and VASP agreed within 0.05 eV on a centre and 1 point on a share nine times in ten, but another choice of orbitals often changes a share by 10 to 60% of itself, and typically moves a centre by 0.1 eV, or by 0.3 for an early metal's d and 0.7 for a metal's p."}, "notes": ["Our DFT code projects the states on free atoms' orbitals, made orthogonal by Löwdin's method, and our own script averages over energy, so counts and shares are approximate.", "A shell's centre is the mean energy of the middle 80% of its filled states, over all its element's atoms, and its marks are the means around their 10% and 90% points. Its count includes its share of the bonds, so a formally empty shell has one too.", "Energies are from the valence-band top, and states are counted down to −12 eV. A shell may have gaps between its marks, so its centre is a mean and needn't be a level. Weight in a distant band can pull a mark far out, and the centre too.", "The shares of the highest filled and the lowest empty state are means over any states that are degenerate with them. Those within 0.3 eV can differ, since a flatter band nearby can outweigh that state.", "The rest of the states lies in shells that aren't named, such as most elements' outer s, or in no orbital, as between the atoms.", "These states are calculated without spin–orbit coupling, which would split Br 4p.", "The remaining notes are on the crystal's structure and ground state.", "In a crystal of molecules, the gap in r²SCAN+rVV10 was typically 35 to 45% narrower than by G₀W₀ in our tests."], "caution": "Some of these results are doubtful; see the notes after them.", "values": {"filled_shells": {"C 2p": {"electrons_per_atom": 2.8, "centre_eV": -4.74, "lower_mark_eV": -9.4, "upper_mark_eV": -1.1}, "H 1s": {"electrons_per_atom": 0.7, "centre_eV": -5.45, "lower_mark_eV": -10.0, "upper_mark_eV": -2.9}, "O 2p": {"electrons_per_atom": 4.6, "centre_eV": -2.99, "lower_mark_eV": -6.5, "upper_mark_eV": 0.0}, "N 2p": {"electrons_per_atom": 3.5, "centre_eV": -3.28, "lower_mark_eV": -4.6, "upper_mark_eV": -1.7}, "Br 4p": {"electrons_per_atom": 5.1, "centre_eV": -1.54, "lower_mark_eV": -4.5, "upper_mark_eV": -0.6}}, "shares_within_0.3_eV_of_the_valence_band_top_percent": {"O 2p": 54, "C 2p": 32, "Br 4p": 7, "H 1s": 2, "N 2p": 1, "the rest": 3}, "shares_within_0.3_eV_of_the_conduction_band_bottom_percent": {"C 2p": 75, "O 2p": 11, "N 2p": 5, "Br 4p": 3, "H 1s": 2, "the rest": 3}, "shares_of_the_highest_filled_state_percent": {"O 2p": 57, "C 2p": 22, "Br 4p": 16, "H 1s": 2, "N 2p": 1, "the rest": 3}, "shares_of_the_lowest_empty_state_percent": {"C 2p": 75, "O 2p": 11, "N 2p": 5, "H 1s": 3, "Br 4p": 3, "the rest": 4}}, "structure": {"cell": {"a": 7.884, "b": 8.202, "c": 9.013, "alpha": 96.19, "beta": 100.78, "gamma": 111.38}, "sites": [["C", "2i", 0.0867, 0.4469, 0.3121], ["C", "2i", 0.1215, 0.7576, 0.3235], ["C", "2i", 0.1357, 0.6053, 0.2503], ["C", "2i", 0.1742, 0.9111, 0.2627], ["C", "2i", 0.1996, 0.6071, 0.1154], ["C", "2i", 0.2373, 0.9151, 0.127], ["C", "2i", 0.2486, 0.7608, 0.0547], ["C", "2i", 0.2592, 0.0679, 0.9085], ["C", "2i", 0.2913, 0.0794, 0.0629], ["C", "2i", 0.3006, 0.2173, 0.8248], ["C", "2i", 0.305, 0.1695, 0.6603], ["C", "2i", 0.3757, 0.2535, 0.1726], ["H", "2i", 0.0689, 0.7536, 0.4265], ["H", "2i", 0.1635, 0.0289, 0.32], ["H", "2i", 0.1729, 0.0588, 0.5997], ["H", "2i", 0.196, 0.9363, 0.8356], ["H", "2i", 0.2117, 0.4902, 0.0582], ["H", "2i", 0.2777, 0.2726, 0.2361], ["H", "2i", 0.2995, 0.7615, 0.9509], ["H", "2i", 0.3262, 0.2841, 0.6044], ["H", "2i", 0.4158, 0.1202, 0.6545], ["H", "2i", 0.434, 0.3667, 0.1192], ["O", "2i", 0.3258, 0.3692, 0.8818], ["N", "2i", 0.0502, 0.3152, 0.3587], ["Br", "2i", 0.4106, 0.7341, 0.6648]], "relaxed_in": "r²SCAN+rVV10", "starting_structure": "a measured one from the Crystallography Open Database"}, "ground_state": {"method": "r²SCAN+rVV10", "program": "our DFT code", "energy_above_hull_meV_per_atom": 287, "magnetic_order": "none"}, "notes_on_the_results": {"notes": ["What a shell has below the lowest energy that is counted, as in the 2s bands of N, O and F, is left out, so its count can be short. That limit may run through a band here, so the marks and centres of H 1s may depend on it.", "The remaining notes are on the crystal's structure and ground state.", "Its volume ends 8% smaller than in the measured structure from which it began. The calculation leaves out thermal and zero-point expansion."]}, "run_times": {"this_property": ["Our DFT code, r²SCAN+rVV10 single point with density of states (50 atoms, 48 k-points, 448-point k-mesh for the density of states): 2.9 min on 16 vCPUs (AMD EPYC)."]}}